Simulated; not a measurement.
{"material": "amorphous SiO₂/largely crystalline HfO₂ with an oxide layer of 75% Al and 25% Hg", "family": "dipole layers between amorphous silica and largely crystalline hafnia", "design": {"dopant": "Al", "codopant": "Hg", "share": 25}, "added_cations_1e14_per_cm2": {"Al": 5.44, "Hg": 1.81}, "method": "Learned potentials made this structure. NEP89 quenched the two films, and PET-MAD relaxed them, and then, with every mass set to 25 u, melted the middle of the stack at 5000 K, held it at 3200 K for 4.5 ps, cooled it to 1400 K in 9 ps and then to 100 K, and relaxed it. r²SCAN at 500 eV (PAW, Γ point, dipole correction) then relaxed it for up to 12 steps, towards 0.12 eV/Å. Atoms tagged 0 stayed where the potentials put them, and those tagged 2 moved as one body. The undoped stacks' and crystalline oxides' values were calculated beforehand in the DFT code, with the same PAW files. A threshold shift is the vacuum step of a blank, which is the same stack with a layer of HfO₂, less this stack's.", "check_against_measurements": "This method missed its check: for six elements, differences between mean shifts were 0.32 V off, where 0.25 was allowed and predicting no change gives 0.44. That supports a large change's direction, and not its size. The other quantities are unchecked. Measured with Al alone, in other stacks: +40 mV for each 10¹⁴/cm² (Suarez-Segovia et al., IEEE Electron Device Letters), and +0.12 V for 0.56 nm of its oxide (Zheng et al., IEEE Transactions on Electron Devices, 2022). No measured shift was compared for Hg.", "limits": "There is no silicon channel, gate metal or fixed charge, and the layer was put at the interface by hand. The potentials have no explicit long-range electrostatics. PET-MAD's energies favour large dipoles more than r²SCAN's do, so it probably exaggerates differences between layers. The slab's free faces can set its gap. The melt's height is fixed by an assumed volume for each oxide, which the added thickness mostly repeats.", "note": "This is one small glass. Its step scatters from glass to glass by 0.6 to 1.2 V, depending on the layer, so only the mean of many is a prediction. A state's shares are as the DFT code divides it among the atoms, and another division would give other shares.", "zero_of_the_shifts": "The blank only adds HfO₂ to HfO₂, which should shift nothing, yet its vacuum step lies 0.26 ± 0.05 V from that of the stack with no layer, for an unknown cause. So the zero of these shifts is unsure by about that much, and those from the blank were mostly more negative than the measured ones.", "threshold_shift_of_all_cells_V": {"mean": -0.363, "standard_error": 0.088, "cells": 101, "mean_from_the_stack_with_no_layer": -0.082}, "r2SCAN": {"vacuum_step_hafnia_less_silica_eV": -1.886, "slab_gap_eV": 2.642, "highest_filled_state_shares": {"O": 0.95, "Si": 0.0, "Hf": 0.05, "Al": 0.0, "Hg": 0.0}, "lowest_empty_state_shares": {"O": 0.45, "Si": 0.01, "Hf": 0.06, "Al": 0.01, "Hg": 0.47}, "threshold_shift_V": -0.058, "largest_force_left_eV_per_angstrom": 0.104, "dopants": {"Al": {"effective_coordination_number": 4.09, "oxygen_bond_angstrom": 1.762, "share_of_its_oxygens_on_Si": 0.37, "share_of_its_oxygens_on_Hf": 0.58}, "Hg": {"effective_coordination_number": 2.36, "oxygen_bond_angstrom": 2.098, "share_of_its_oxygens_on_Si": 0.6, "share_of_its_oxygens_on_Hf": 0.4}}, "Si_O_Si_bridges": 41, "oxygens_on_one_Si": 16, "O_O_bonds": 0}, "structure_from_the_learned_potentials": {"cell_angstrom": [10.5, 10.5, 29.0], "elements": "O O O O O Si Si O Si Si Si Si O O O O O O Si O O O Si O Si Si O Si Si O O O O O O Si O O O O Si O O O O Si Si Si O O O Si Si Si O O O O O O O Si O O O Si O O Si Si O O Hf Hf O Hf Hf O Hf O O O O O Hf O O O O Hf O O Hf Hf Hf Hf Hf O Hf O O Hf Hf O O O O O O O O Hf O O Hf O Hf O O O O O Hf O O Hf O O O O O Hf O O O O Hf O Hf O O O Hf O O Al Al Al O O Al Hg O O O O O O Hg Al O Al O", "tags": "1110001010101101001111000100110001011100111010110101001111011100011100002121211222111211111221211111222121112222222222212111111221222111211212221111111111111111111", "positions_angstrom": [[7.43, 0.835, 9.748], [1.382, 7.741, 10.069], [10.391, 8.502, 12.788], [3.056, 2.138, 5.526], [9.836, 2.84, 7.819], [6.588, 8.017, 8.776], [9.708, 7.046, 12.635], [6.633, 6.939, 7.572], [2.84, 8.249, 9.599], [5.746, 5.693, 7.084], [5.08, 4.942, 13.265], [9.728, 3.36, 6.265], [9.296, 9.743, 10.728], [4.132, 10.057, 13.124], [7.892, 8.933, 8.621], [2.716, 0.614, 11.137], [4.562, 0.267, 6.694], [6.863, 2.815, 7.759], [7.207, 6.326, 11.337], [1.681, 2.883, 12.041], [6.999, 1.926, 12.099], [6.512, 7.242, 10.198], [1.737, 2.535, 6.36], [1.404, 1.349, 7.436], [3.181, 6.99, 6.939], [0.946, 6.178, 10.24], [0.522, 5.616, 8.768], [4.098, 9.515, 7.56], [9.777, 9.924, 12.274], [4.396, 6.192, 14.213], [2.936, 9.624, 8.712], [5.341, 8.984, 8.45], [10.031, 4.957, 6.39], [0.403, 0.599, 12.32], [1.696, 6.51, 6.538], [1.363, 1.451, 11.333], [3.678, 8.612, 10.943], [2.042, 8.892, 15.34], [3.284, 7.019, 8.574], [5.412, 4.876, 8.445], [3.927, 10.118, 11.547], [0.593, 1.709, 9.926], [6.132, 5.767, 12.435], [1.871, 3.975, 7.129], [0.167, 3.602, 15.618], [6.883, 3.196, 6.164], [8.93, 5.363, 18.363], [2.372, 4.337, 12.256], [3.531, 8.483, 6.438], [4.003, 4.234, 12.316], [0.426, 2.668, 5.404], [5.08, 7.214, 15.374], [5.512, 3.273, 8.559], [0.095, 1.511, 8.392], [10.314, 6.207, 11.386], [8.149, 7.293, 12.247], [2.083, 5.243, 10.935], [9.785, 6.156, 13.983], [6.562, 4.777, 6.035], [5.274, 0.233, 10.917], [8.581, 10.343, 13.243], [8.508, 10.203, 9.396], [9.449, 0.382, 8.294], [4.343, 6.039, 6.359], [8.344, 2.953, 5.557], [6.319, 1.441, 10.733], [5.587, 2.727, 10.062], [5.657, 8.599, 14.912], [0.892, 5.282, 7.23], [4.426, 1.811, 6.317], [4.299, 2.592, 7.74], [5.72, 2.302, 5.469], [7.205, 1.888, 23.166], [0.2, 3.477, 19.415], [1.952, 0.744, 23.585], [0.059, 7.666, 19.539], [3.705, 1.894, 23.165], [3.059, 9.566, 17.669], [9.09, 0.217, 18.145], [1.95, 5.998, 23.593], [0.202, 3.148, 21.586], [8.952, 8.438, 23.534], [5.479, 9.659, 19.933], [3.674, 4.822, 17.553], [3.587, 3.411, 19.21], [5.457, 0.744, 23.588], [5.191, 2.703, 17.798], [0.066, 5.693, 18.76], [3.41, 1.473, 19.353], [7.059, 3.08, 18.622], [1.697, 2.929, 18.003], [0.2, 5.673, 21.778], [3.7, 7.148, 23.163], [1.863, 0.713, 18.565], [8.953, 9.805, 22.056], [5.38, 5.738, 18.0], [7.135, 8.526, 19.473], [5.358, 4.38, 19.72], [3.025, 5.14, 15.484], [8.58, 6.967, 19.091], [8.95, 5.996, 23.596], [0.202, 1.891, 23.166], [5.454, 9.809, 22.06], [7.229, 2.837, 16.508], [5.452, 6.0, 23.592], [1.956, 9.728, 19.988], [4.296, 0.571, 15.645], [1.959, 4.31, 20.031], [7.205, 0.423, 21.768], [5.452, 3.186, 23.54], [8.953, 3.182, 23.548], [1.952, 9.812, 22.056], [1.949, 8.439, 23.529], [0.202, 8.399, 21.576], [7.203, 7.145, 23.165], [0.202, 0.426, 21.77], [8.952, 4.555, 22.073], [7.212, 3.146, 21.587], [5.449, 8.44, 23.535], [6.182, 6.367, 16.184], [3.703, 8.4, 21.577], [0.183, 8.763, 17.842], [1.827, 7.836, 16.946], [2.188, 7.349, 18.983], [6.411, 0.99, 14.596], [5.368, 2.399, 15.787], [7.578, 9.311, 17.623], [7.207, 8.395, 21.578], [3.701, 5.672, 21.78], [1.988, 4.94, 13.72], [3.706, 0.426, 21.772], [5.452, 4.56, 22.07], [1.954, 3.185, 23.54], [7.735, 1.302, 18.981], [8.87, 4.374, 19.943], [7.263, 5.1, 18.146], [0.201, 7.147, 23.162], [9.157, 5.854, 16.625], [3.683, 8.679, 19.486], [8.951, 0.739, 23.586], [5.348, 7.373, 19.042], [7.204, 5.672, 21.779], [1.95, 4.558, 22.069], [3.704, 3.148, 21.583], [3.109, 3.149, 15.595], [7.766, 1.314, 13.547], [10.371, 5.361, 15.402], [2.815, 10.277, 15.961], [9.386, 1.123, 16.472], [1.353, 6.058, 16.078], [8.993, 2.773, 16.038], [8.237, 7.729, 16.413], [5.468, 3.93, 14.461], [7.977, 5.003, 10.826], [8.641, 2.72, 14.18], [9.235, 3.621, 17.794], [9.013, 9.364, 19.913], [1.641, 0.928, 16.473], [8.501, 3.944, 12.488], [5.238, 10.2, 14.411], [3.816, 7.091, 16.423], [1.54, 2.657, 16.26], [0.048, 1.36, 19.168]]}, "structure_after_r2SCAN": {"cell_angstrom": [10.5, 10.5, 29.0], "elements": "O O O O O Si Si O Si Si Si Si O O O O O O Si O O O Si O Si Si O Si Si O O O O O O Si O O O O Si O O O O Si Si Si O O O Si Si Si O O O O O O O Si O O O Si O O Si Si O O Hf Hf O Hf Hf O Hf O O O O O Hf O O O O Hf O O Hf Hf Hf Hf Hf O Hf O O Hf Hf O O O O O O O O Hf O O Hf O Hf O O O O O Hf O O Hf O O O O O Hf O O O O Hf O Hf O O O Hf O O Al Al Al O O Al Hg O O O O O O Hg Al O Al O", "tags": "1110001010101101001111000100110001011100111010110101001111011100011100002121211222111211111221211111222121112222222222212111111221222111211212221111111111111111111", "positions_angstrom": [[7.314, 0.817, 9.682], [1.315, 7.791, 10.009], [10.252, 8.569, 12.782], [3.056, 2.138, 5.526], [9.836, 2.84, 7.819], [6.588, 8.017, 8.776], [9.55, 7.128, 12.576], [6.633, 6.939, 7.572], [2.801, 8.241, 9.573], [5.746, 5.693, 7.084], [4.831, 5.103, 13.286], [9.728, 3.36, 6.265], [9.175, 9.844, 10.773], [3.966, 10.058, 13.077], [7.892, 8.933, 8.621], [2.547, 0.525, 11.101], [4.562, 0.267, 6.694], [6.863, 2.815, 7.759], [7.032, 6.396, 11.384], [1.667, 2.868, 12.003], [6.857, 1.823, 12.09], [6.385, 7.272, 10.197], [1.737, 2.535, 6.36], [1.404, 1.349, 7.436], [3.181, 6.99, 6.939], [0.83, 6.252, 10.217], [0.522, 5.616, 8.768], [4.098, 9.515, 7.56], [9.636, 10.01, 12.327], [4.059, 6.357, 14.145], [2.936, 9.624, 8.712], [5.341, 8.984, 8.45], [10.031, 4.957, 6.39], [0.26, 0.69, 12.362], [1.696, 6.51, 6.538], [1.263, 1.448, 11.336], [3.612, 8.562, 10.94], [1.655, 8.968, 15.257], [3.284, 7.019, 8.574], [5.412, 4.876, 8.445], [3.802, 10.089, 11.501], [0.523, 1.733, 9.93], [5.987, 5.891, 12.55], [1.871, 3.975, 7.129], [-0.254, 3.7, 15.574], [6.883, 3.196, 6.164], [8.456, 5.482, 18.29], [2.245, 4.36, 12.195], [3.531, 8.483, 6.438], [3.88, 4.371, 12.232], [0.426, 2.668, 5.404], [4.683, 7.323, 15.367], [5.512, 3.273, 8.559], [0.095, 1.511, 8.392], [10.137, 6.337, 11.289], [7.988, 7.401, 12.224], [1.921, 5.293, 10.924], [9.586, 6.196, 13.888], [6.562, 4.777, 6.035], [5.122, 0.225, 10.844], [8.459, 10.399, 13.341], [8.46, 10.236, 9.381], [9.449, 0.382, 8.294], [4.343, 6.039, 6.359], [8.344, 2.953, 5.557], [6.211, 1.394, 10.696], [5.545, 2.731, 10.063], [5.338, 8.704, 15.002], [0.892, 5.282, 7.23], [4.426, 1.811, 6.317], [4.299, 2.592, 7.74], [5.72, 2.302, 5.469], [6.686, 1.991, 23.079], [-0.283, 3.564, 19.329], [1.434, 0.847, 23.498], [-0.436, 7.799, 19.443], [3.186, 1.998, 23.078], [2.594, 9.662, 17.586], [8.594, 0.324, 18.072], [1.431, 6.101, 23.506], [-0.317, 3.251, 21.5], [8.434, 8.54, 23.448], [4.973, 9.773, 19.848], [3.244, 4.892, 17.493], [3.09, 3.48, 19.135], [4.938, 0.847, 23.502], [4.725, 2.742, 17.785], [-0.417, 5.836, 18.684], [2.889, 1.542, 19.283], [6.567, 3.186, 18.619], [1.228, 3.005, 17.921], [-0.319, 5.776, 21.691], [3.181, 7.251, 23.076], [1.359, 0.794, 18.458], [8.434, 9.908, 21.969], [4.915, 5.84, 17.966], [6.625, 8.644, 19.388], [4.861, 4.475, 19.668], [2.681, 5.21, 15.41], [8.082, 7.088, 19.0], [8.431, 6.099, 23.509], [-0.317, 1.994, 23.079], [4.935, 9.912, 21.973], [6.786, 2.945, 16.512], [4.933, 6.103, 23.505], [1.426, 9.811, 19.895], [3.891, 0.653, 15.588], [1.46, 4.4, 19.944], [6.686, 0.526, 21.681], [4.933, 3.289, 23.453], [8.434, 3.286, 23.461], [1.433, 9.914, 21.97], [1.43, 8.542, 23.442], [-0.317, 8.502, 21.489], [6.684, 7.248, 23.078], [-0.317, 0.529, 21.683], [8.433, 4.658, 21.986], [6.693, 3.248, 21.5], [4.93, 8.543, 23.448], [5.758, 6.441, 16.172], [3.184, 8.503, 21.49], [-0.293, 8.88, 17.729], [1.367, 7.921, 16.854], [1.712, 7.455, 18.882], [6.097, 1.064, 14.623], [4.956, 2.48, 15.783], [7.078, 9.431, 17.544], [6.688, 8.498, 21.492], [3.182, 5.775, 21.693], [1.788, 4.953, 13.631], [3.187, 0.529, 21.686], [4.934, 4.663, 21.983], [1.435, 3.288, 23.453], [7.268, 1.414, 18.938], [8.39, 4.481, 19.868], [6.794, 5.187, 18.098], [-0.318, 7.25, 23.075], [8.706, 5.987, 16.531], [3.185, 8.79, 19.404], [8.432, 0.842, 23.499], [4.86, 7.482, 18.987], [6.685, 5.775, 21.692], [1.431, 4.661, 21.982], [3.185, 3.251, 21.496], [2.707, 3.216, 15.565], [7.512, 1.302, 13.613], [9.971, 5.451, 15.385], [2.395, 10.367, 15.883], [8.923, 1.229, 16.412], [0.99, 6.114, 15.995], [8.553, 2.892, 16.03], [7.772, 7.854, 16.331], [5.045, 4.086, 14.532], [7.765, 5.053, 10.874], [8.241, 2.802, 14.204], [8.801, 3.765, 17.718], [8.514, 9.471, 19.827], [1.204, 1.013, 16.363], [8.189, 3.967, 12.516], [4.928, 10.288, 14.443], [3.401, 7.187, 16.387], [1.116, 2.743, 16.172], [-0.439, 1.457, 19.086]]}, "run_times": ["melt and quench of 2 cells with the learned potential PET-MAD, 64 runs (163 atoms): 2,232 to 5,127 s each on 4 vCPUs (AMD EPYC, Intel Xeon).", "r²SCAN relaxation, 123 runs (163 atoms): 96 to 1,731 s each on 16 vCPUs (AMD EPYC, Intel Xeon).", "HSE06 single point, 3 runs (163 atoms): 412 to 767 s each on 16 vCPUs (AMD EPYC, Intel Xeon)."]}